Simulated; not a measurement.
{"formula": "LaMn2Al9", "space_group": "P6/mmm", "property": "electric field gradients and quadrupole couplings", "method": {"name": "r²SCAN", "program": "dft", "known_error": "In our tests on 74 crystals, none a known magnet or with a U, 83 quadrupole couplings lay typically 10% from the measured ones, but small ones can be far off, and in four salts with nearly degenerate d orbitals Fe's Mössbauer splittings were mostly 1.6 to 3 times too large."}, "notes": ["The gradients are for atoms at rest. Vzz is the tensor's principal value of largest size. A coupling is the size of eQVzz/h, for the isotope's tabulated quadrupole moment Q (Stone, IAEA, INDC(NDS)-0833, 2021). A site's number counts its element's sites in the structure's order.", "The gradients are those of the magnetic state, whose order, uneven filling of the orbitals or slight distortion can give a site a gradient or an asymmetry that the structure's symmetry forbids. Where it makes a site's atoms differ, the largest is given. An NQR line leaves out the hyperfine field of that order, which would split it.", "The remaining notes are on the crystal's structure and ground state.", "r²SCAN can give a metal moments that are too large, or that the real one lacks, and can choose the wrong order."], "caution": "Some of these results are doubtful; see the notes after them.", "structure": {"cell": {"a": 8.023, "c": 3.846}, "sites": [["La", "1a", 0, 0, 0], ["Mn", "2c", "1/3", "2/3", 0], ["Al", "3f", 0.5, 0, 0], ["Al", "6m", 0.2109, 0.4218, 0.5]], "relaxed_in": "r²SCAN", "starting_structure": "a calculated one from the Alexandria database"}, "values": {"sites": {"La": {"Vzz_1e21_V_per_m2": -5.1, "asymmetry": 0.0, "isotope": "139La", "quadrupole_coupling_size_MHz": 25.4, "highest_NQR_line_MHz": 5.45}, "Mn": {"Vzz_1e21_V_per_m2": 2.53, "asymmetry": 0.0, "isotope": "55Mn", "quadrupole_coupling_size_MHz": 20.2, "highest_NQR_line_MHz": 6.05}, "Al1": {"Vzz_1e21_V_per_m2": -6.22, "asymmetry": 0.24, "Vzz_axis": "at right angles to c (towards a neighbouring Mn)", "isotope": "27Al", "quadrupole_coupling_size_MHz": 22.0, "highest_NQR_line_MHz": 6.53}, "Al2": {"Vzz_1e21_V_per_m2": 1.47, "asymmetry": 0.47, "Vzz_axis": "at right angles to c", "isotope": "27Al", "quadrupole_coupling_size_MHz": 5.2, "highest_NQR_line_MHz": 1.5}}}, "ground_state": {"method": "r²SCAN", "program": "dft", "energy_above_hull_meV_per_atom": 79, "magnetic_order": "antiferromagnetic"}, "notes_on_the_results": {"notes": ["By Löwdin's projections, Al1's p orbital along the axis of Vzz holds 0.90 electrons, and the two across it 0.64 each on average; Al2's p orbital along the axis of Vzz holds 0.68 electrons, and the two across it 0.76 each on average. These counts move charge from anions to cations, so they compare only between sites with like neighbours, and to about 0.03 electron. In our tests such counts followed large changes of a gradient, but not always those of about 10%.", "At La and Mn, a coarser mesh of k-points may change the gradient by up to a quarter, or by 0.04 × 10²¹ V/m² where it is small."]}, "run_times": {"this_property": ["r²SCAN single point with electric field gradients, 2 runs (12 atoms, spin-polarised): 25 s (468 k-points) and 38 s (1,088 k-points) on 16 vCPUs (AMD EPYC).", "r²SCAN single point (12 atoms, 468 k-points, spin-polarised): 25 s on 16 vCPUs (AMD EPYC).", "Together these used 23 vCPU-minutes."]}}